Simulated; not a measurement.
{"formula": "MgHf2C", "space_group": "P6_3/mmc", "property": "plasma frequency and Fermi velocity", "method": {"name": "r²SCAN", "program": "The DFT code and BoltzTraP2 26.3.1", "known_error": "In our tests on 28 metals, its plasma frequencies missed the measured ones by 13% in the median and were mostly too high, most of all in the magnets Fe and FeSn, at 1.7 and 2.6 times the measured."}, "notes": ["BoltzTraP2 interpolated the bands from 14079 irreducible k-points. The sums over the Fermi surface are at 300 K, without spin–orbit coupling. The plasma frequency is Drude's, unscreened. All electrons are taken to have one mean free path λ, which isn't calculated. Correlations that make electrons heavier are left out."], "caution": "Some of these results are doubtful; see the notes after them.", "values": {"plasma_frequency_eV": 4.11, "rms_fermi_velocity_1e5_m_per_s": 4.85, "resistivity_times_mean_free_path_1e-16_ohm_m2": 15.4, "lowest_plasma_frequency_eV": 2.24, "highest_plasma_frequency_eV": 4.78, "resistivity_times_mean_free_path_along_best_axis_1e-16_ohm_m2": 11.7, "resistivity_times_mean_free_path_along_worst_axis_1e-16_ohm_m2": 41.7}, "structure": {"cell": {"a": 3.278, "c": 15.666}, "sites": [["Mg", "2c", "1/3", "2/3", 0.25], ["Hf", "4f", "1/3", "2/3", 0.5787], ["C", "2a", 0, 0, 0]], "relaxed_in": "r²SCAN", "starting_structure": "a calculated one, made by putting other elements into a structure from the Materials Project or the Crystallography Open Database and relaxing it with the learned potential PET-OMat"}, "ground_state": {"method": "r²SCAN", "program": "dft", "energy_above_hull_meV_per_atom": 45, "magnetic_order": "none"}, "notes_on_the_results": {"notes": ["The plasma frequency is 4.78 eV in the ab plane and 2.24 along c, with a root mean square of 4.11. On their own k-mesh, these sums have 0.50 states per eV and atom at the Fermi level.", "The resistivity times λ is 11.7 × 10⁻¹⁶ Ω m² in the ab plane and 41.7 along c, with a harmonic mean of 15.4.", "These figures aren't quite converged: between the two densest k-meshes that were used, the lowest, the middle and the highest plasma frequency differ by 0.12, 0.00 and 0.00 eV, and their root mean square by 1%."]}, "run_times": {"this_property": ["r²SCAN single point with band energies, 2 runs (8 atoms, 432 k-points): 14 s (bands at 48 k-points) and 20 s (bands at 132 k-points) on 4 vCPUs (AMD EPYC).", "r²SCAN single point with band energies, 18 runs (8 atoms, 432 k-points): from 9 s (bands at 320 k-points) to 52 s (bands at 2,346 k-points) on 16 vCPUs (AMD EPYC), summing to 7.4 min.", "BoltzTraP2, band interpolation and Boltzmann transport, 5 runs (8 atoms): from 4 s (6 bands, 132 irreducible k-points) to 31 s (6 bands, 1,960 irreducible k-points) on 4 vCPUs (AMD EPYC), summing to 53 s.", "BoltzTraP2, band interpolation and Boltzmann transport, 2 runs (8 atoms, 6 bands): 2.6 min (4,923 irreducible k-points) and 26 min (14,079 irreducible k-points) on 32 vCPUs (AMD EPYC).", "Together these used 17 vCPU-hours."]}}